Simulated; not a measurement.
{"formula": "La2PdSn3", "space_group": "Cm", "property": "electric field gradients and quadrupole couplings", "method": {"name": "r²SCAN", "program": "our DFT code", "known_error": "In our tests on 74 crystals, 83 quadrupole couplings of various elements lay typically 10% from the measured ones, and within 25% four times in five, though small ones can be far off."}, "notes": ["The gradients are for atoms at rest. Vzz is the tensor's principal value of largest size. A coupling is the size of eQVzz/h, for the isotope's tabulated quadrupole moment Q (Stone, IAEA, INDC(NDS)-0833, 2021). A site's number counts its element's sites in the structure's order.", "Spin–orbit coupling is left out, which can move the gradients at and beside Sn. In our tests it moved some heavy elements' by next to nothing, and Bi's in Bi₂Se₃ by over half.", "The gradient at Pd is what is left of large parts that cancel. In our repeats of gradients over 0.3 × 10²¹ V/m² that passed our other checks, our DFT code's and VASP's sizes differed by over a quarter at 3 of 36 sites of Pd and 12 of 55 of Pt."], "caution": "Some of these results are doubtful; see the notes after them.", "values": {"sites": {"La1": {"Vzz_1e21_V_per_m2": 1.26, "asymmetry": 0.91, "Vzz_axis": "at 74° to its shortest bond (to Sn)", "isotope": "139La", "quadrupole_coupling_size_MHz": 6.27, "highest_NQR_line_MHz": 1.22}, "La2": {"Vzz_1e21_V_per_m2": 7.98, "asymmetry": 0.45, "Vzz_axis": "along a (towards a neighbouring Sn)", "isotope": "139La", "quadrupole_coupling_size_MHz": 39.7, "highest_NQR_line_MHz": 8.33}, "Pd": {"Vzz_1e21_V_per_m2": 3.05, "asymmetry": 0.65, "isotope": "105Pd", "quadrupole_coupling_size_MHz": 48.7, "highest_NQR_line_MHz": 13.6}, "Sn1": {"Vzz_1e21_V_per_m2": -15.1, "asymmetry": 0.46}, "Sn2": {"Vzz_1e21_V_per_m2": -7.93, "asymmetry": 0.44}, "Sn3": {"Vzz_1e21_V_per_m2": 17.1, "asymmetry": 0.98}}}, "structure": {"cell": {"a": 11.638, "b": 4.746, "c": 7.654, "beta": 130.59}, "sites": [["La", "2a", 0, 0, 0], ["La", "2a", 0.1163, 0, 0.6359], ["Pd", "2a", 0.3832, 0, 0.2128], ["Sn", "2a", 0.3878, 0, 0.5815], ["Sn", "2a", 0.6772, 0, 0.4099], ["Sn", "2a", 0.7437, 0, 0.0669]], "relaxed_in": "r²SCAN", "starting_structure": "a calculated one from the Alexandria database"}, "ground_state": {"method": "r²SCAN", "program": "our DFT code", "energy_above_hull_meV_per_atom": 64, "magnetic_order": "none"}, "notes_on_the_results": {"notes": ["At Pd, Sn1, Sn2 and Sn3, a coarser mesh of k-points may change the gradient by up to a quarter, or by 0.04 × 10²¹ V/m² where it is small.", "Where the asymmetry is near 1, Vzz's sign and axis say little."]}, "run_times": {"this_property": ["Our DFT code, r²SCAN single point with electric field gradients, 2 runs (6 atoms): 23 s (1,176 k-points) and 39 s (2,673 k-points) on 16 vCPUs (AMD EPYC)."]}}